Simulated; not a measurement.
{"formula": "MgRuSi", "space_group": "P4/nmm", "property": "plasma frequency and Fermi velocity", "method": {"name": "r²SCAN", "program": "The DFT code and BoltzTraP2 26.3.1", "known_error": "In our tests on 28 metals, its plasma frequencies missed the measured ones by 13% in the median and were mostly too high, most of all in the magnets Fe and FeSn, at 1.7 and 2.6 times the measured."}, "notes": ["BoltzTraP2 interpolated the bands from 189 irreducible k-points. The sums over the Fermi surface are at 300 K, without spin–orbit coupling. The plasma frequency is Drude's, unscreened. All electrons are taken to have one mean free path λ, which isn't calculated. Correlations that make electrons heavier are left out."], "caution": "The crystal's structure or ground state is in some doubt; see the notes after the results.", "values": {"plasma_frequency_eV": 3.34, "rms_fermi_velocity_1e5_m_per_s": 4.19, "resistivity_times_mean_free_path_1e-16_ohm_m2": 20.9, "lowest_plasma_frequency_eV": 2.0, "highest_plasma_frequency_eV": 3.84, "resistivity_times_mean_free_path_along_best_axis_1e-16_ohm_m2": 16.4, "resistivity_times_mean_free_path_along_worst_axis_1e-16_ohm_m2": 45.0}, "structure": {"origin_choice": 2, "cell": {"a": 4.122, "c": 5.882}, "sites": [["Mg", "2c", 0.25, 0.25, 0.3244], ["Ru", "2a", 0.75, 0.25, 0], ["Si", "2c", 0.25, 0.25, 0.7958]], "relaxed_in": "r²SCAN", "starting_structure": "a calculated one, made by putting other elements into a structure from the Materials Project or the Crystallography Open Database and relaxing it with the learned potential PET-OMat"}, "ground_state": {"method": "r²SCAN", "program": "dft", "energy_above_hull_meV_per_atom": 11, "magnetic_order": "none"}, "notes_on_the_results": {"notes": ["The plasma frequency is 3.84 eV in the ab plane and 2.00 along c, with a root mean square of 3.34. On their own k-mesh, these sums have 0.40 states per eV and atom at the Fermi level.", "The resistivity times λ is 16.4 × 10⁻¹⁶ Ω m² in the ab plane and 45.0 along c, with a harmonic mean of 20.9.", "The remaining notes are on the crystal's structure and ground state.", "The crystal lies 11 meV per atom above another structure of this formula, one from OQMD in space group Pnma."]}, "run_times": {"this_property": ["r²SCAN single point with band energies, 3 runs (6 atoms, 490 k-points): from 9 s (bands at 189 k-points) to 15 s (bands at 320 k-points) on 4 vCPUs (AMD EPYC), summing to 34 s.", "BoltzTraP2, band interpolation and Boltzmann transport, 2 runs (6 atoms, 6 bands): 6 s (84 irreducible k-points) and 7 s (189 irreducible k-points) on 4 vCPUs (AMD EPYC).", "Together these used 3.1 vCPU-minutes."]}}